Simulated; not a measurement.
{"formula": "LiTlGeF6", "space_group": "P312", "property": "refractive index and optical absorption", "method": {"name": "r²SCAN by independent particles, moved to HSE06's gap, without excitons, local fields, phonons or spin–orbit coupling", "program": "dft", "known_error": "In our tests on 54 crystals with direct gaps over 1.2 eV, it missed the refractive index measured below the gap by 3% on average, while Abbe numbers were about a quarter too high, and absorption near the edge was often only half the measured."}, "notes": ["The onsets share the error of HSE06's gap. In our tests on ten halides of Tl or Pb, HSE06 without spin–orbit coupling missed the measured gap by 0.3 eV on average, either way.", "In our tests on five halides of Tl or Pb, HSE06's gap with the coupling was 0.4 to 1.0 eV narrower than the measured one.", "The remaining notes are on the crystal's structure and ground state.", "Without spin–orbit coupling, the gap in r²SCAN of a halide of Tl or Pb is typically about 10% too narrow.", "With spin–orbit coupling a gap in r²SCAN is usually too narrow, so it needn't be nearer the real one than the gap without."], "caution": "Some of these results are doubtful; see the notes after them.", "values": {"refractive_index_at_long_wavelengths": 1.53, "electronic_permittivity": 2.33, "refractive_index_at_589_nm": 1.54, "birefringence_at_long_wavelengths": 0.006, "birefringence_at_589_nm": 0.005, "abbe_number": 46, "onset_of_direct_absorption_at_1_per_μm_eV": 6.44, "onset_above_band_gap_eV": 0.22, "onset_of_direct_absorption_at_10_per_μm_eV": 6.46, "direct_absorption_at_589_nm_per_μm": 0, "efficiency_of_an_ideal_solar_cell_0.5_μm_thick_by_direct_absorption_percent": 0.0}, "structure": {"cell": {"a": 5.125, "c": 6.082}, "sites": [["Li", "1a", 0, 0, 0], ["Tl", "1d", "1/3", "2/3", 0.5], ["Ge", "1e", "2/3", "1/3", 0], ["F", "6l", 0.3654, 0.0576, 0.8302]], "relaxed_in": "r²SCAN", "starting_structure": "a calculated one from the Alexandria database"}, "ground_state": {"method": "r²SCAN", "program": "dft", "energy_above_hull_meV_per_atom": 17, "magnetic_order": "none"}, "notes_on_the_results": {"notes": ["Every transition is moved up by 0.75 eV, which makes the least direct gap 6.44 eV, as in HSE06. The band gap in HSE06 is 6.22 eV, and without phonons nothing is absorbed between the two.", "The transition across r²SCAN's least direct gap, at M, is allowed: its Kane energy 2|p|²/m is 2.92 eV, as a mean over polarisations (4.4 across c and 0.00 along c).", "The polarisations' onsets lie close together: their spread, from where one reaches 1 per μm to where all do, is 0.04 eV.", "Up to 13 eV, the mean ε₂, smoothed by 0.1 eV, has 5 peaks, of which the lowest in energy and the most prominent are 2.5 at 7.1 eV, 2.7 at 8.7 eV, 2.8 at 9.5 eV and 1.1 at 10.8 eV.", "Spin–orbit coupling, which is left out, narrows the least direct gap by 0.32 eV, and may move the onsets by as much."]}, "run_times": {"this_property": ["HSE06 single point with band energies (9 atoms, 48 k-points, bands at 3 k-points): 13 s on 16 vCPUs (AMD EPYC).", "r²SCAN single point with independent-particle optics (9 atoms, 150 k-points, 75-point k-mesh for the optics, 68 bands, k·p interpolation between the k-points): 21 s on 4 vCPUs (AMD EPYC).", "r²SCAN single point with independent-particle optics (9 atoms, 150 k-points, 1 k-point for the optics, 21 empty bands): 12 s on 4 vCPUs (AMD EPYC).", "Together these used 5.7 vCPU-minutes."]}}